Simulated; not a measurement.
{"formula": "Ca2Ir", "space_group": "I4/mcm", "property": "electric field gradients and quadrupole couplings", "method": {"name": "r²SCAN", "program": "dft", "known_error": "These runs use's own PAW data, which differ from the ground state's."}, "notes": ["The gradients are for atoms at rest. Vzz is the tensor's principal value of largest size. A coupling is the size of eQVzz/h, for the isotope's tabulated quadrupole moment Q (Stone, IAEA, INDC(NDS)-0833, 2021).", "Spin–orbit coupling is left out, which can move the gradients at and beside Ir. In our tests it moved some heavy elements' by next to nothing, and Bi's in Bi₂Se₃ by over half."], "caution": "Some of these results are doubtful; see the notes after them.", "values": {"sites": {"Ca": {"Vzz_1e21_V_per_m2": -4.74, "asymmetry": 0.36, "isotope": "43Ca", "quadrupole_coupling_size_MHz": 4.67, "highest_NQR_line_MHz": 0.989}, "Ir": {"Vzz_1e21_V_per_m2": -28.3, "asymmetry": 0.0, "Vzz_axis": "along c (towards a neighbouring Ir)", "isotope": "191Ir", "quadrupole_coupling_size_MHz": 559, "highest_NQR_line_MHz": 279}}}, "structure": {"cell": {"a": 6.996, "c": 6.167}, "sites": [["Ca", "8h", 0.187, 0.687, 0], ["Ir", "4a", 0, 0, 0.25]], "relaxed_in": "r²SCAN", "starting_structure": "a calculated one from the Alexandria database"}, "ground_state": {"method": "r²SCAN", "program": "dft", "energy_above_hull_meV_per_atom": 53, "magnetic_order": "none"}, "notes_on_the_results": {"notes": ["By Löwdin's projections in the DFT code, Ir's d orbitals hold 8.37 electrons, and dxy + dx²−y² − (dxz + dyz)/2 − dz² is +0.09, with z along the axis of Vzz. These counts move charge from anions to cations, so they compare only between sites with like neighbours, and to about 0.03 electron. A positive imbalance makes Vzz more positive, but uneven p orbitals, which aren't counted, often outweigh it.", "The gradient at Ir is less sure than the known error says.", "At Ca, a coarser mesh of k-points may change the gradient by up to a quarter, or by 0.04 × 10²¹ V/m² where it is small."]}, "run_times": {"this_property": ["r²SCAN single point with electric field gradients (6 atoms, 14×14×14 k-mesh): 81 s on 4 vCPUs (Intel Xeon).", "r²SCAN single point with electric field gradients on a coarser k-mesh as a check (6 atoms, 11×11×11 k-mesh): 34 s on 4 vCPUs (Intel Xeon).", "r²SCAN single point (6 atoms, 576 k-points): 11 s on 4 vCPUs (AMD EPYC).", "Together these used 8.4 vCPU-minutes."]}}